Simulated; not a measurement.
{"formula": "CuCrSe2", "space_group": "R3m", "property": "magnetic ground state among collinear orders", "method": {"name": "r²SCAN", "program": "dft", "known_error": "On insulators without a U in our tests, it told rightly whether a magnet has a net moment or is an antiferromagnet in 124 of 135, missed measured ordered moments by 0.4 μB on average, and gave an order to 9 of 22 that really have none."}, "notes": ["The moments are spins alone, and a site's is that within a sphere whose radius is about 0.4 of its atom's shortest bond.", "A label such as Se1 counts that element's sites, in the structure's order."], "caution": "Some of these results are doubtful; see the notes after them.", "values": {"magnetic_order": "antiferromagnetic", "kind_of_order_is_decided_in_this_method": true, "net_moment_μB_per_formula_unit": 0.0, "site_moments_μB": {"Cr": [2.95, -2.95], "Se1": [0.05, -0.05], "Se2": [0.1, -0.1]}, "list_of_orders": [{"order": "the ground state's order (spins opposed in none of the Cr–Cr pairs at 3.72 Å and all at 6.71 Å)", "energy_meV_per_magnetic_atom": -2.6}, {"order": "spins opposed in none of the Cr–Cr pairs at 3.72 Å and half at 6.71 Å", "energy_meV_per_magnetic_atom": -1.3}, {"order": "parallel spins", "energy_meV_per_magnetic_atom": 0}, {"order": "spins opposed in 1/3 of the Cr–Cr pairs at 3.72 Å and 1/6 at 6.71 Å", "energy_meV_per_magnetic_atom": 15.9}]}, "structure": {"cell": {"a": 3.725, "c": 19.065}, "sites": [["Cu", "3a", 0, 0, 0], ["Cr", "3a", 0, 0, 0.1433], ["Se", "3a", 0, 0, 0.397], ["Se", "3a", 0, 0, 0.8783]], "relaxed_in": "r²SCAN", "starting_structure": "a measured one from the Crystallography Open Database"}, "measured": ["The measured magnetic order of its Cr atoms is antiferromagnetic, by neutron scattering, on a powder, at low temperature (Niedziela et al., Nature Physics, 2018).", "A real order can be non-collinear, or repeat over a longer distance than any of the few arrangements that are calculated."], "ground_state": {"method": "r²SCAN", "program": "dft", "energy_above_hull_meV_per_atom": 37}, "notes_on_the_results": {"notes": ["By their coarse meshes of k-points, the list's energies can be several meV off.", "Learned potentials relaxed some other structures of this formula and put them higher, and DFT didn't calculate them, so one may still be lower.", "Spins are parallel out to 6.45 Å, and opposed in all of the Cr–Cr pairs at 6.71 Å and in none at 7.45 Å. The spins form alternating (001) layers, 6.4 Å apart.", "This is the lowest state found from nine collinear starts. The list's distances and energies, per Cr, are from rougher runs with fewer k-points, on the structure relaxed from parallel spins. With the full k-points, and relaxed only where that promised a gain, this state lies 2.6 meV per Cr below parallel spins. The list leaves out further states, from +36 up. In the list, the state at 0 is a metal.", "Without a U, the gap in r²SCAN of a compound with moments on an open d shell can be several times too narrow."]}}